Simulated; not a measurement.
{"formula": "KCuTiSe3", "space_group": "P2_1/m", "property": "effective masses", "method": {"name": "r²SCAN without spin–orbit coupling or phonons, as the bare bands' conductivity masses, averaged over each edge's carriers at 300 K", "program": "The DFT code and BoltzTraP2 26.3.1"}, "notes": ["A carrier's mass is the harmonic mean over directions.", "The distance to the next band is the least at one k-point, among the states within 0.1 eV of the edge.", "Coordinates of k are in the reciprocal axes of the conventional cell.", "The remaining notes are on the crystal's structure and ground state.", "r²SCAN puts Cu's and Ag's filled d levels too high, so such a compound's gap is typically 0.6 to 1.1 eV too narrow, and can close."], "caution": "Some of these results are doubtful; see the notes after them.", "structure": {"cell": {"a": 8.529, "b": 3.775, "c": 9.456, "beta": 112.44}, "sites": [["K", "2e", 0.2319, 0.25, 0.2593], ["Cu", "2e", 0.0807, 0.25, 0.6006], ["Ti", "2e", 0.6903, 0.25, 0.1653], ["Se", "2e", 0.116, 0.25, 0.8629], ["Se", "2e", 0.5322, 0.25, 0.8623], ["Se", "2e", 0.7659, 0.25, 0.4478]], "relaxed_in": "r²SCAN", "starting_structure": "a calculated one from the Alexandria database"}, "values": {"electron_mass_mₑ": 1.2, "electron_masses_by_direction_mₑ": {"along b": 0.48, "at 9° from the normal to the bc plane": 3.0, "at 9° from c": 7.3}, "electron_density_of_states_mass_mₑ": 1.9, "effective_density_of_conduction_states_at_300_K_per_cm3": 6.6e+19, "conduction_bottom_at": "zone-boundary point k = (0, 0, 0.5)", "distance_to_the_next_conduction_band_eV": 0.04, "hole_mass_mₑ": 0.81, "hole_masses_by_direction_mₑ": {"along b": 0.35, "along [101]": 1.3, "at 6° from [10−1]": 49}, "hole_density_of_states_mass_mₑ": 1.7, "effective_density_of_valence_states_at_300_K_per_cm3": 5.7e+19, "valence_top_at": "Γ", "distance_to_the_next_valence_band_eV": 0.18}, "ground_state": {"method": "r²SCAN", "program": "dft", "energy_above_hull_meV_per_atom": 6, "magnetic_order": "none"}, "notes_on_the_results": {"notes": ["The gap of these bands, 0.19 eV, is well under HSE06's with spin–orbit coupling, 0.69, so their edges may be other states than the real ones, or have other shapes."], "on_the_method": {"known_error": "These bands' gap is far from HSE06's, which our tests don't cover, and a light band's mass can then be off by a factor of two or more."}}, "run_times": {"this_property": ["r²SCAN single point with band energies, 6 runs (12 atoms, 80 k-points): from 6 s (bands at 59 k-points) to 37 s (bands at 320 k-points) on 16 vCPUs, summing to 2.0 min.", "BoltzTraP2, band interpolation and Boltzmann transport (12 atoms, 4 bands, 689 irreducible k-points): 28 s on 4 vCPUs (AMD EPYC).", "Together these used 34 vCPU-minutes."]}}